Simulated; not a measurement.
{"formula": "Al", "space_group": "Fm-3m", "property": "sound speeds, the Debye temperature, and rough estimates of the thermal conductivity", "method": {"name": "Christoffel's equation for sound, starting from the crystal as relaxed in vdW-DF2", "program": "VASP 6.6.1", "run_in": "vdW-DF2", "by_quantity": ["Debye temperature, longitudinal speed of sound, transverse speed of sound: vdW-DF2, from the elastic constants"], "in_general": "The elastic constants, from strained cells in the ground state's own method, give the speeds and the Debye temperature. Cahill's model gives the conductivity of a glass, and Slack's formula a rough one for the crystal, with no scattering calculated and the anharmonicity guessed from Poisson's ratio. In our test on 51 measured crystals, with r²SCAN's elastic constants, Slack's was typically off by a factor of 2.6, either way. The ground state's own program gives the stresses. Our own scripts fit the elastic constants to them, and apply the published formulas."}, "structure": {"cell": {"a": 4.085}, "sites": [["Al", "4a", 0, 0, 0]], "relaxed_in": "vdW-DF2", "starting_structure": "a measured one from the Crystallography Open Database"}, "values": {"longitudinal_sound_speed_of_a_polycrystal_in_km/s": 5.7, "shear_sound_speed_of_a_polycrystal_in_km/s": 2.71, "Debye_mean_of_the_sound_speeds_in_km/s": 3.05, "highest_sound_speed_in_any_direction_in_km/s": 5.73, "lowest_sound_speed_in_any_direction_in_km/s": 2.65, "acoustic_impedance_of_a_polycrystal_in_MRayl": 15.0, "Debye_temperature_from_the_elastic_constants_in_K": 353, "least_lattice_thermal_conductivity_at_300_K_by_Cahill's_model_in_W/(m_K)": 0.83, "lattice_thermal_conductivity_at_300_K_by_Slack's_formula_in_W/(m_K)": null}, "notes_on_the_results": {"notes": ["Sound, from the elastic constants by VASP's vdW-DF2: in a polycrystal 5.70 km/s lengthwise and 2.71 in shear, from a bulk modulus of 59.6 GPa, a shear modulus of 19.4 GPa and a density of 2.63 g/cm³. Its acoustic impedance is 15.0 MRayl.", "The three waves' speeds in km/s are 5.66, 2.76 and 2.76 along a. Over all directions they range from 2.65 to 5.73.", "Debye temperature: 353 K, from a mean speed of 3.05 km/s, which is over the single crystal's directions and weights the slowest waves most.", "Cahill's model gives 0.83 W/(m K) at 300 K for the conductivity that its lattice would have as a glass, which is roughly the least that it could have.", "In vdW-DF2 it is a metal, whose electrons carry and scatter heat, so Slack's estimate is left out."]}, "run_times": {"this_calculation": ["The learned potential PET-OMat, finite-difference Hessian to precondition DFT's relaxation, 2 runs (1 atom): 1 s each on 4 vCPUs (AMD EPYC).", "VASP, vdW-DF2 relaxation in a fixed cell for the elastic constants, 2 runs (1 atom, 28×28×28 k-mesh, 1 step): 35 to 52 s each on 16 vCPUs.", "Together these used 23 vCPU-minutes."]}}